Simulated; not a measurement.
{"formula": "Sc4AgAl3", "space_group": "Pmmm", "property": "surface energy and work function", "of": {"face": "(0 1 0)", "terminations": ["Sc2Al2, with Sc2AgAl at 2.39 Å beneath it as cut", "Sc2AgAl, with Sc2Al2 at 2.39 Å beneath it as cut"]}, "method": {"name": "r²SCAN on a slab", "program": "dft", "known_error": "In our r²SCAN tests, work functions were 0.2 eV too low on average and up to 0.7 (37 faces of 16 crystals), and five elements' mean surface energies within 21% of measurement; compounds' are untested."}, "notes": ["The surface stress is rough: in our test on one face of a metal, it went from 0.8 to 1.9 N/m with the mesh and the thickness.", "The slab's two sides differ, so its energy and stress are their means, and any pair of numbers is in the order of the terminations.", "The slab is bare and stoichiometric. A learned potential (PET-OMat) chose its cut and starting positions, from which r²SCAN relaxed it, with its middle held. A reconstruction may have been missed, and no other thickness was tried."], "values": {"mean_surface_energy_J_per_m2": 1.34, "work_function_eV": [3.97, 3.83], "mean_tensile_surface_stress_averaged_over_directions_N_per_m": 1.5, "outer_atoms_move_out_from_slab_middle_A": [{"Sc": {"least": 0.04, "greatest": 0.2}, "Al": -0.01}, {"Sc": 0.07, "Ag": -0.17, "Al": -0.03}]}, "structure": {"cell": {"a": 3.405, "b": 4.783, "c": 9.588}, "sites": [["Sc", "1a", 0, 0, 0], ["Sc", "1c", 0, 0, 0.5], ["Sc", "2r", 0, 0.5, 0.2508], ["Ag", "1f", 0.5, 0.5, 0], ["Al", "1h", 0.5, 0.5, 0.5], ["Al", "2s", 0.5, 0, 0.2508]], "relaxed_in": "r²SCAN", "starting_structure": "a calculated one from the Alexandria database", "slab": {"atoms": 24, "thickness_A": 14.3, "surface_cell": {"a": 3.41, "b": 9.59, "gamma": 90.0}}}, "ground_state": {"method": "r²SCAN", "program": "dft", "energy_above_hull_meV_per_atom": 10, "magnetic_order": "none"}, "notes_on_the_results": {"notes": ["The cut breaks 18.4 Sc–Al (2.94 Å), 12.3 Sc–Sc (3.38 to 3.39 Å), 6.1 Ag–Al (3.39 Å) and 6.1 Sc–Ag (2.94 Å) bonds per nm², for the two new faces together."]}, "run_times": {"this_property": ["The learned potential PET-OMat, first guess at the structure, which DFT may not use (8 atoms): 11 s on 4 vCPUs (Intel Xeon).", "The learned potential PET-OMat, screening and relaxations of candidate slabs, 3 runs (at most 112 atoms): from 19 s (1 face) to 3.1 min (12 faces) on 16 vCPUs (AMD EPYC), summing to 4.2 min.", "r²SCAN relaxation in a fixed cell, 4 runs (cell with vacuum): from 24 s to 80 s (both of those: 24 atoms, 44 k-points, 5 steps) on 16 vCPUs, summing to 3.6 min.", "r²SCAN single point, 7 runs: from 14 s (8 atoms, 1,536 k-points) to 77 s (32 atoms, 100 k-points, cell with vacuum) on 16 vCPUs, summing to 4.0 min.", "Together these used 3.2 vCPU-hours.", "These runs were for 4 cuts of its faces together."]}}